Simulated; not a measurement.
{"material": "amorphous SiO₂/largely crystalline HfO₂ with an oxide layer of 50% Dy and 50% Hg", "family": "dipole layers between amorphous silica and largely crystalline hafnia", "design": {"dopant": "Hg", "codopant": "Dy", "share": 50}, "added_cations_1e14_per_cm2": {"Dy": 3.63, "Hg": 3.63}, "method": "Learned potentials made this structure. NEP89 quenched the two films, and PET-MAD relaxed them, and then, with every mass set to 25 u, melted the middle of the stack at 5000 K, held it at 3200 K for 4.5 ps, cooled it to 1400 K in 9 ps and then to 100 K, and relaxed it. r²SCAN in our DFT code at 500 eV (PAW, Γ point, dipole correction) then relaxed it for up to 12 steps, towards 0.12 eV/Å. Atoms tagged 0 stayed where the potentials put them, and those tagged 2 moved as one body. The undoped stacks' and crystalline oxides' values were calculated beforehand in our DFT code, with the same PAW files. A threshold shift is the vacuum step of a blank, which is the same stack with a layer of HfO₂, less this stack's. The learned potential is poor for open 4f shells, so it melted Y in place of Dy, and only the DFT relaxation tells the two apart. There Dy is trivalent, with its 4f electrons held in the core, so their levels are left out of the gap.", "check_against_measurements": "This method missed its check: for six elements, differences between mean shifts were 0.32 V off, where 0.25 was allowed and predicting no change gives 0.44. That supports a large change's direction, and not its size. The other quantities are unchecked. Measured with Dy alone, in other stacks: about −0.25 V from a 1 nm cap, of which an unknown share reached the interface (Van Elshocht et al., Journal of Vacuum Science and Technology B 27, 209, 2009). No measured shift was compared for Hg.", "limits": "There is no silicon channel, gate metal or fixed charge, and the layer was put at the interface by hand. The potentials have no explicit long-range electrostatics. PET-MAD's energies favour large dipoles more than r²SCAN's do, so it probably exaggerates differences between layers. The slab's free faces can set its gap. The melt's height is fixed by an assumed volume for each oxide, which the added thickness mostly repeats.", "note": "This is one small glass. Its step scatters from glass to glass by 0.6 to 1.2 V, depending on the layer, so only the mean of many is a prediction. A state's shares are as our DFT code divides it among the atoms, and another division would give other shares.", "caution": "Some of these results are doubtful; see the notes after them.", "zero_of_the_shifts": "The blank only adds HfO₂ to HfO₂, which should shift nothing, yet its vacuum step lies 0.26 ± 0.05 V from that of the stack with no layer, for an unknown cause. So the zero of these shifts is unsure by about that much, and those from the blank were mostly more negative than the measured ones.", "r2SCAN": {"vacuum_step_hafnia_less_silica_eV": -1.932, "slab_gap_eV": 2.386, "highest_filled_state_shares": {"Si": 0.03, "O": 0.86, "Hf": 0.0, "Dy": 0.0, "Hg": 0.11}, "lowest_empty_state_shares": {"Si": 0.01, "O": 0.49, "Hf": 0.03, "Dy": 0.02, "Hg": 0.46}, "threshold_shift_V": 0.019, "largest_force_left_eV_per_angstrom": 0.394, "dopants": {"Dy": {"effective_coordination_number": 5.59, "oxygen_bond_angstrom": 2.293, "share_of_its_oxygens_on_Si": 0.59, "share_of_its_oxygens_on_Hf": 0.41}, "Hg": {"effective_coordination_number": 2.42, "oxygen_bond_angstrom": 2.089, "share_of_its_oxygens_on_Si": 0.4, "share_of_its_oxygens_on_Hf": 0.5}}, "Si_O_Si_bridges": 42, "oxygens_on_one_Si": 12, "O_O_bonds": 0}, "structure_from_the_learned_potentials": {"cell_angstrom": [10.5, 10.5, 29.0], "elements": "Si Si O O O O Si Si O Si Si Si O O Si O O O O O Si Si Si O Si Si O O Si Si O Si O O O O O Si Si O O O O O O O O O O O Si O Si O O O Si O O O Si O O O O O O O O Si Si O O O O O O O O Hf Hf O Hf Hf O O Hf O O Hf Hf O O O Hf O O O O O O O Hf O O Hf Hf Hf Hf O O Hf Hf O O O Hf Hf O O O O O O Hf O O Hf Hf O O O O Hf O O Hf O O O Hf O Hf O Dy Dy O Hg O O O O O Dy Dy O O O Hg O Hg Hg", "tags": "010100010111011111010101011000001110111100011011101101011010000110011010122222112222222112211212121211111112222112212221112122121212211111221111111111111111111111", "positions_angstrom": [[0.085, 1.847, 6.218], [1.392, 8.561, 9.305], [5.733, 1.923, 8.88], [3.98, 5.391, 11.188], [9.48, 2.924, 5.586], [9.494, 8.159, 6.158], [8.336, 3.964, 6.213], [2.871, 10.161, 15.135], [6.788, 7.422, 5.928], [2.836, 4.412, 10.606], [6.896, 1.446, 9.973], [4.478, 0.59, 12.911], [6.843, 3.628, 5.639], [4.134, 0.135, 11.398], [3.483, 9.281, 10.781], [1.608, 5.111, 9.751], [7.634, 2.152, 15.531], [4.084, 9.8, 16.153], [8.656, 5.58, 6.109], [7.981, 2.794, 13.144], [0.212, 9.227, 6.509], [0.473, 4.449, 10.763], [4.4, 2.756, 8.485], [10.089, 2.762, 16.548], [8.275, 7.118, 6.59], [1.556, 8.396, 13.205], [2.301, 9.796, 9.821], [4.267, 8.167, 5.146], [3.259, 9.254, 5.897], [3.869, 7.798, 8.265], [1.657, 8.867, 5.785], [5.261, 3.991, 5.9], [5.347, 1.977, 13.014], [8.721, 7.569, 12.492], [5.241, 9.881, 13.634], [4.216, 2.88, 5.275], [3.192, 0.735, 13.926], [6.521, 3.018, 12.445], [0.064, 10.432, 14.933], [3.606, 3.274, 9.774], [1.594, 2.156, 5.669], [10.28, 0.24, 6.022], [2.362, 7.375, 8.693], [4.434, 8.318, 9.797], [1.71, 3.759, 11.663], [8.092, 7.309, 8.21], [8.358, 1.548, 9.24], [9.975, 3.501, 9.942], [6.002, 4.52, 12.725], [3.715, 9.208, 7.467], [4.893, 5.715, 12.507], [2.704, 8.52, 12.031], [5.203, 6.975, 5.825], [7.684, 0.198, 13.859], [8.313, 3.641, 7.794], [6.859, 0.085, 10.836], [8.366, 1.593, 14.185], [0.012, 2.103, 7.819], [0.514, 8.072, 10.568], [4.516, 6.73, 7.265], [3.172, 1.799, 5.946], [5.078, 5.465, 5.2], [3.427, 1.845, 7.557], [10.023, 5.476, 11.534], [0.771, 7.004, 13.251], [3.462, 0.288, 5.389], [4.916, 3.97, 7.512], [5.57, 7.18, 12.614], [6.757, 2.795, 10.9], [9.313, 2.744, 8.687], [9.758, 6.386, 12.891], [0.502, 9.185, 8.127], [5.582, 7.976, 18.112], [4.453, 4.359, 22.041], [1.976, 2.604, 23.799], [4.785, 6.109, 23.852], [10.035, 2.602, 23.853], [1.976, 6.106, 23.799], [3.217, 0.924, 18.261], [9.694, 6.219, 18.633], [3.342, 9.606, 22.326], [7.225, 9.607, 23.797], [5.93, 7.855, 23.427], [0.679, 4.351, 23.428], [4.453, 0.857, 22.042], [1.925, 7.856, 21.84], [0.678, 7.852, 23.427], [0.292, 4.478, 18.348], [8.356, 9.642, 20.13], [0.681, 0.852, 23.428], [8.593, 9.605, 22.325], [0.668, 6.131, 20.088], [5.647, 4.352, 18.084], [9.705, 0.853, 22.041], [4.442, 2.676, 18.224], [7.175, 7.852, 21.84], [3.162, 2.669, 20.183], [1.976, 9.604, 23.799], [0.269, 8.141, 18.627], [7.227, 6.108, 23.8], [5.779, 0.529, 17.907], [0.334, 0.519, 18.661], [6.956, 4.316, 19.649], [8.273, 7.91, 18.23], [6.71, 8.549, 15.03], [1.892, 7.717, 19.737], [1.784, 4.394, 19.706], [3.342, 6.108, 22.326], [5.928, 0.855, 23.428], [4.784, 9.605, 23.852], [7.223, 2.604, 23.797], [4.325, 9.578, 18.413], [9.442, 9.655, 18.137], [10.036, 6.103, 23.85], [1.925, 4.355, 21.842], [5.882, 6.117, 19.823], [8.592, 2.602, 22.327], [8.593, 6.103, 22.325], [4.782, 2.608, 23.854], [2.864, 9.602, 20.126], [3.112, 4.308, 18.136], [3.098, 7.822, 18.161], [9.703, 4.351, 22.042], [8.348, 2.59, 20.201], [3.342, 2.607, 22.325], [7.175, 0.854, 21.841], [8.31, 4.217, 18.146], [5.928, 4.356, 23.429], [9.693, 2.595, 18.552], [7.173, 4.357, 21.843], [8.357, 6.071, 20.17], [1.925, 0.857, 21.841], [9.704, 7.854, 22.038], [6.894, 7.902, 19.696], [9.515, 6.15, 16.607], [3.172, 6.082, 20.143], [6.977, 0.801, 19.658], [5.84, 2.503, 19.742], [4.454, 7.857, 22.039], [10.035, 9.603, 23.852], [1.916, 1.024, 19.757], [4.725, 6.159, 16.294], [4.492, 6.113, 18.235], [5.7, 9.637, 20.008], [8.686, 4.246, 15.821], [7.076, 9.044, 12.55], [8.354, 0.931, 18.157], [9.311, 7.473, 9.714], [9.245, 5.401, 14.05], [0.468, 9.566, 13.585], [4.714, 2.335, 16.221], [9.633, 9.735, 16.073], [1.482, 0.229, 15.731], [4.711, 7.648, 14.79], [6.124, 0.484, 15.693], [0.662, 2.646, 19.962], [2.591, 8.624, 14.52], [9.967, 1.321, 14.311], [1.537, 3.25, 15.823], [3.905, 5.689, 13.803], [8.182, 7.415, 15.723], [3.998, 4.027, 15.145]]}, "structure_after_r2SCAN": {"cell_angstrom": [10.5, 10.5, 29.0], "elements": "Si Si O O O O Si Si O Si Si Si O O Si O O O O O Si Si Si O Si Si O O Si Si O Si O O O O O Si Si O O O O O O O O O O O Si O Si O O O Si O O O Si O O O O O O O O Si Si O O O O O O O O Hf Hf O Hf Hf O O Hf O O Hf Hf O O O Hf O O O O O O O Hf O O Hf Hf Hf Hf O O Hf Hf O O O Hf Hf O O O O O O Hf O O Hf Hf O O O O Hf O O Hf O O O Hf O Hf O Dy Dy O Hg O O O O O Dy Dy O O O Hg O Hg Hg", "tags": "010100010111011111010101011000001110111100011011101101011010000110011010122222112222222112211212121211111112222112212221112122121212211111221111111111111111111111", "positions_angstrom": [[0.085, 1.847, 6.218], [1.426, 8.591, 9.3], [5.733, 1.923, 8.88], [4.045, 5.421, 11.216], [9.48, 2.924, 5.586], [9.494, 8.159, 6.158], [8.336, 3.964, 6.213], [3.197, 10.239, 15.067], [6.788, 7.422, 5.928], [2.904, 4.426, 10.617], [6.935, 1.484, 9.915], [4.74, 0.645, 12.802], [6.843, 3.628, 5.639], [4.254, 0.161, 11.344], [3.583, 9.307, 10.739], [1.694, 5.086, 9.713], [7.984, 2.268, 15.399], [4.45, 9.927, 16.065], [8.656, 5.58, 6.109], [8.219, 2.848, 12.946], [0.212, 9.227, 6.509], [0.543, 4.454, 10.727], [4.4, 2.756, 8.485], [10.764, 2.76, 16.501], [8.275, 7.118, 6.59], [1.786, 8.45, 13.214], [2.355, 9.809, 9.83], [4.267, 8.167, 5.146], [3.259, 9.254, 5.897], [3.869, 7.798, 8.265], [1.657, 8.867, 5.785], [5.261, 3.991, 5.9], [5.599, 2.039, 12.922], [8.926, 7.636, 12.551], [5.531, 9.954, 13.543], [4.216, 2.88, 5.275], [3.487, 0.802, 13.855], [6.735, 3.101, 12.316], [0.373, 10.594, 14.852], [3.68, 3.272, 9.819], [1.594, 2.156, 5.669], [10.28, 0.24, 6.022], [2.362, 7.375, 8.693], [4.488, 8.316, 9.762], [1.768, 3.792, 11.666], [8.092, 7.309, 8.21], [8.392, 1.511, 9.19], [9.998, 3.52, 9.94], [6.201, 4.598, 12.62], [3.715, 9.208, 7.467], [5.08, 5.786, 12.426], [2.884, 8.521, 12.012], [5.203, 6.975, 5.825], [7.999, 0.29, 13.743], [8.313, 3.641, 7.794], [6.915, 0.167, 10.849], [8.662, 1.711, 14.02], [0.012, 2.103, 7.819], [0.544, 8.102, 10.559], [4.516, 6.73, 7.265], [3.172, 1.799, 5.946], [5.078, 5.465, 5.2], [3.427, 1.845, 7.557], [10.174, 5.552, 11.5], [0.975, 7.075, 13.281], [3.462, 0.288, 5.389], [4.916, 3.97, 7.512], [5.756, 7.256, 12.524], [6.885, 2.892, 10.766], [9.313, 2.744, 8.687], [9.973, 6.449, 12.869], [0.502, 9.185, 8.127], [6.118, 8.155, 18.027], [5.051, 4.495, 21.955], [2.575, 2.74, 23.713], [5.384, 6.245, 23.767], [10.633, 2.738, 23.768], [2.575, 6.242, 23.714], [3.637, 1.044, 18.159], [10.246, 6.445, 18.542], [3.941, 9.742, 22.24], [7.824, 9.743, 23.712], [6.529, 7.991, 23.342], [1.277, 4.487, 23.343], [5.051, 0.993, 21.956], [2.523, 7.992, 21.754], [1.276, 7.988, 23.341], [0.712, 4.617, 18.303], [8.913, 9.79, 20.05], [1.279, 0.988, 23.343], [9.192, 9.741, 22.24], [1.231, 6.287, 19.996], [6.034, 4.464, 18.102], [10.303, 0.989, 21.955], [4.972, 2.73, 18.271], [7.774, 7.988, 21.754], [3.734, 2.787, 20.074], [2.575, 9.74, 23.713], [0.821, 8.308, 18.539], [7.825, 6.243, 23.714], [6.184, 0.818, 17.816], [0.823, 0.662, 18.639], [7.497, 4.444, 19.566], [8.801, 8.073, 18.159], [7.019, 8.69, 15.028], [2.448, 7.856, 19.653], [2.277, 4.535, 19.619], [3.94, 6.244, 22.24], [6.526, 0.991, 23.342], [5.383, 9.741, 23.767], [7.821, 2.74, 23.712], [4.822, 9.741, 18.332], [9.944, 9.809, 18.062], [10.634, 6.239, 23.765], [2.524, 4.491, 21.757], [6.472, 6.286, 19.718], [9.19, 2.738, 22.241], [9.191, 6.239, 22.24], [5.381, 2.744, 23.768], [3.431, 9.741, 20.033], [3.472, 4.272, 17.954], [3.632, 7.982, 18.065], [10.301, 4.487, 21.956], [8.911, 2.718, 20.144], [3.941, 2.743, 22.24], [7.773, 0.99, 21.756], [8.719, 4.141, 17.995], [6.526, 4.492, 23.344], [10.206, 2.69, 18.525], [7.771, 4.492, 21.757], [8.941, 6.173, 20.052], [2.524, 0.993, 21.755], [10.302, 7.99, 21.953], [7.443, 8.076, 19.632], [9.854, 6.249, 16.548], [3.735, 6.187, 19.984], [7.514, 0.952, 19.606], [6.399, 2.642, 19.756], [5.052, 7.993, 21.953], [10.633, 9.738, 23.767], [2.417, 1.151, 19.709], [5.215, 6.292, 16.22], [5.063, 6.335, 18.162], [6.245, 9.809, 19.895], [9.308, 4.235, 15.776], [7.337, 9.116, 12.438], [8.842, 1.061, 18.083], [9.399, 7.472, 9.624], [9.506, 5.423, 14.01], [0.76, 9.678, 13.548], [4.777, 2.491, 16.137], [9.964, 9.904, 16.006], [1.814, 0.344, 15.662], [5.038, 7.764, 14.693], [6.534, 0.466, 15.534], [1.206, 2.791, 19.91], [2.876, 8.692, 14.504], [10.267, 1.465, 14.191], [2.341, 2.802, 16.413], [4.192, 5.767, 13.809], [8.471, 7.474, 15.678], [4.594, 4.21, 15.074]]}, "notes_on_the_results": {"known_limit": "Where our DFT code holds a lanthanide's 4f shell in the core, it uses pslibrary's PAW files with an added f projector. That projector was set by agreement with VASP, so a repeat in VASP isn't wholly independent. "}, "run_times": ["melt and quench of 2 cells with the learned potential PET-MAD, 64 runs (162 atoms): 2,277 to 5,205 s each on 4 vCPUs (AMD EPYC, Intel Xeon).", "r²SCAN relaxation in our DFT code, 122 runs (162 atoms): 187 to 1,549 s each on 16 vCPUs (AMD EPYC, Intel Xeon).", "HSE06 single point in our DFT code, 3 runs (162 atoms): 560 to 1,473 s each on 16 vCPUs (AMD EPYC, Intel Xeon)."]}